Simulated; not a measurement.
{"formula": "La2Co4GeSi3", "space_group": "P4mm", "property": "magnetic moments under pressure", "method": {"name": "r²SCAN, from cells of slightly less and more volume with the shape and atoms relaxed, at 0 K", "program": "dft", "known_error": "In our tests of r²SCAN on three strongly magnetic metals, the net moment's fall with pressure was within 12% of the measured one in two of them, but three times too small in YFe₂, and in 29 crystals whose d ln m/d ln V was 1 or more, another meta-GGA found no magnetic order in half, and typically differed by a factor of two in the rest."}, "notes": ["The remaining notes are on the crystal's structure and ground state.", "r²SCAN puts the magnetic metals Cr, Fe and Co too low in energy beside many of their compounds, so one that has been made can seem unstable, most of all where that element is among its competing phases.", "r²SCAN can give a metal moments that are too large, or that the real one lacks, and can choose the wrong order."], "caution": "The crystal's structure or ground state is in some doubt; see the notes after the results.", "structure": {"cell": {"a": 4.041, "c": 10.096}, "sites": [["La", "1a", 0, 0, 0], ["La", "1b", 0.5, 0.5, 0.4965], ["Co", "2c", 0.5, 0, 0.2481], ["Co", "2c", 0.5, 0, 0.7543], ["Ge", "1a", 0, 0, 0.6359], ["Si", "1a", 0, 0, 0.3529], ["Si", "1b", 0.5, 0.5, 0.1406], ["Si", "1b", 0.5, 0.5, 0.8595]], "relaxed_in": "r²SCAN", "starting_structure": "a guess, made by putting other elements into another crystal's structure, and relaxing or resizing it with learned potentials"}, "values": {"log_moment_slope_with_log_volume": 2.98, "hydrostatic_bulk_modulus_GPa": 106}, "ground_state": {"method": "r²SCAN", "program": "dft", "energy_above_hull_meV_per_atom": 2, "magnetic_order": "antiferromagnetic"}, "notes_on_the_results": {"notes": ["With 2% less and more volume (steps of 0.02 in ln V), and the shape and atoms relaxed, in the same magnetic order, the pressure changes by +2.24 and −2.00 GPa, which is a bulk modulus of 106 GPa. Each 1% of volume changes a by 0.25% and c by 0.50%.", "The integral of the spin density's size, which is 0.42 μB per atom, changes by −6.09% when squeezed and by +5.84% when stretched, so d ln m/d ln V is 2.98.", "The remaining notes are on the crystal's structure and ground state.", "In its magnetic order, a distortion strains the crystal by up to 1.2%, which is averaged out in the structure that is given."]}, "run_times": {"this_property": ["r²SCAN relaxation in a fixed cell, 8 runs (20 atoms, 280 k-points, spin-polarised): from 42 s (1 step) to 1.8 min (4 steps) on 16 vCPUs (AMD EPYC), summing to 9.3 min."]}}